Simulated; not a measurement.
{"property": "migration barrier, by several methods", "host": "ZnS", "host_structure": "zinc-blende", "defect": "interstitial Br", "charge": 1, "unpaired_electrons": 0, "definition": "The highest point of the lowest path that was found on which the guest can travel without end in at least one direction, counted from the defect's lowest form (a form is a relaxed local minimum), at a fixed charge and spin. As for diffusion in equilibrium, the path needn't pass through that form, though a guest that starts there has to get out of it first. The guest may take a host atom's site while that atom stays beside it (within 3.3 Å for the lowest form, unless the path has a lower one, and about 4.7 Å on the way, or 0.3 Å more in the larger cell). It leaves out the energy to form the defect, and any trapping at others. That path is r²SCAN's, for travel in all three dimensions. A rough first look in r²SCAN tried the charges +1 and −1. This one was taken as the lowest of those over part of the gap. It needn't be the stable one at a given Fermi level.", "in_every_method": "The structures are r²SCAN's, in fixed supercells on the host's r²SCAN lattice, and the other methods' values are at those. A method shares the doubts of those that it builds on. There is no zero-point, thermal or spin–orbit term, and the two functionals have no added dispersion term. The values are for supercells with no spin polarisation, and a state with opposite moments on two parts of the defect can be lower. A charged cell has a uniform background, and no correction, which would nearly cancel in a barrier.", "check_against_measurements": "Only the two functionals were set against measurements of anything like this defect. The search can miss a lower form or path, which no later method would mend, and a measured barrier can include trapping or be along a harder direction.", "methods": [{"method": "r²SCAN", "program": "dft", "how": "Plane-wave PAW DFT, on the host's r²SCAN lattice, with the supercell fixed and all atoms free. Forms were relaxed from many starts and joined by climbing-image elastic bands, in r²SCAN at 420 eV, in 64 sites with 2×2×2 k-points. The search then went on from its low forms and hops in 216 sites with one mean-value k-point. In all it took 97 relaxations and 60 bands in r²SCAN. r²SCAN's barrier is from single points on the deciding structures, at 520 eV with 2×2×2 k-points. Those runs were made earlier, and aren't among the times below.", "known_error": "It missed 10 loosely measured barriers of interstitials, most in nitrides, by 0.43 eV on average (at worst 1.15 too low).", "barrier_eV": 0.85}, {"method": "HSE06", "program": "dft", "how": "r²SCAN's value, plus the change from r²SCAN to HSE06 in self-consistent single points, in 64 sites at 520 eV with 2×2×2 k-points.", "known_error": "With its own structures it did about as well as r²SCAN on those.", "barrier_eV": 0.86}, {"method": "RPA+ on r²SCAN's orbitals", "program": "dft", "how": "r²SCAN's value, plus the change from r²SCAN to exact exchange with random-phase correlation and a local short-range correction, evaluated once on r²SCAN's orbitals. That is for the whole cell of 64 sites at 500 eV, without the cores' correlation, at the one k-point (½, ½, 0).", "known_error": "It wasn't checked on this sort of defect, and was no nearer than r²SCAN to other guests' measured barriers. Another k-point moved its change by up to 0.24 eV in a test with a small gap, and by 0.03 or less in four others.", "barrier_eV": 0.85, "each_run_with_its_scf": ["14.2 minutes on 32 vCPUs, with 20 GiB", "12.7 minutes on 32 vCPUs, with 20 GiB"]}, {"method": "RPA+ on HSE06's orbitals", "program": "dft", "how": "HSE06's value, plus the change from HSE06 to exact exchange with random-phase correlation and a local short-range correction, evaluated once on HSE06's orbitals. That is for the whole cell of 64 sites at 500 eV, without the cores' correlation, at the one k-point (½, ½, 0).", "known_error": "It wasn't checked on this sort of defect, and was no nearer than r²SCAN to other guests' measured barriers. Other k-points moved its change by up to 0.05 eV in five hops in Si and Ge.", "barrier_eV": 0.85, "each_run_with_its_scf": ["23.2 minutes on 32 vCPUs, with 25 GiB", "23.1 minutes on 32 vCPUs, with 26 GiB"]}, {"method": "CCSD(T) embedded in RPA+", "program": "dft", "how": "The value in RPA+ on HSE06's orbitals, plus the change when coupled cluster with singles, doubles and perturbative triples replaces it for 62 electrons on and around 1 Br, 2 S and 4 Zn, in the same cell and at the same k-point. It keeps about 8 to 11 virtual natural orbitals for each occupied one, with an MP2 correction for more. The rest of the crystal stays in RPA+.", "known_error": "It wasn't checked on this sort of defect, and was no nearer than r²SCAN to other guests' measured barriers. A larger region or more virtual orbitals moved it by up to 0.03 eV in five simple closed-shell hops.", "barrier_eV": 0.85, "each_run_with_its_scf_and_rpa": ["63.6 minutes on 32 vCPUs, with 40 GiB", "63.1 minutes on 32 vCPUs, with 42 GiB"]}], "warnings_in_those_runs": {"correlation_precision": "With these settings, the correlated method runs partly below double precision."}, "structures": {"about": "r²SCAN's places in the smaller cell, in Å, of the atoms near the change, at the minimum and then at the saddle, where like atoms are paired by nearness. The saddle needn't lie beside the minimum, so the arrows needn't show a single hop, and an atom's periodic image may be nearer to the guest than the place that is shown. A star marks CCSD(T)'s region.", "unit_cell_ang": [[5.389, 0.0, 0.0], [0.0, 5.389, 0.0], [0.0, 0.0, 5.389]], "supercell_ang": [[0.0, -10.778, 0.0], [-10.778, 0.0, 0.0], [0.0, 0.0, -10.778]], "atoms": ["Br* 0.00 0.00 0.00 → -0.73 -0.09 -0.17", "S* 1.96 -1.95 -0.06 → 1.37 -0.38 0.12", "S* 3.42 -3.42 -0.26 → 3.14 -3.12 0.09", "Zn* 1.70 -1.70 2.10 → 1.95 -1.94 1.69", "Zn* 1.84 1.12 -1.42 → 2.05 1.21 -1.46", "Zn* -1.29 1.29 1.68 → -1.42 1.39 1.79", "Zn* -1.12 -1.84 -1.42 → -1.42 -2.05 -1.65", "Zn 4.55 -1.67 -1.41 → 4.41 -1.71 -1.28", "Zn 1.67 -4.55 -1.41 → 1.70 -4.38 -1.23", "S -2.38 -0.33 -2.62 → -2.52 -0.34 -2.74", "S -2.44 2.44 0.08 → -2.52 2.49 0.08", "S 3.11 -0.24 2.98 → 3.14 -0.35 2.87", "S 3.09 -0.35 -2.67 → 3.17 -0.35 -2.72", "S 0.34 -3.09 -2.67 → 0.36 -3.03 -2.62"]}, "run_times": ["r²SCAN single point, in the DFT code, 2 runs (65 atoms): 14 to 18 s each on 16 vCPUs (AMD EPYC).", "HSE06 single point, in the DFT code, 2 runs (65 atoms): 92 to 98 s each on 16 vCPUs (AMD EPYC).", "RPA+ single point on r²SCAN's orbitals, in the DFT code, 2 runs (65 atoms): 765 to 853 s each on 32 vCPUs (AMD EPYC).", "RPA+ single point on HSE06's orbitals, in the DFT code, 2 runs (65 atoms): 1,384 to 1,395 s each on 32 vCPUs (Intel Xeon).", "CCSD(T) within RPA+ single point on HSE06's orbitals, in the DFT code, 2 runs (65 atoms): 3,789 to 3,820 s each on 32 vCPUs (Intel Xeon)."]}